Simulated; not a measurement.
{"formula": "Ba2Cu2GaF12", "space_group": "P-1", "property": "lattice thermal conductivity", "of": {"temperature_K": 600}, "method": {"name": "the phonons' Boltzmann equation with three-phonon, four-phonon and isotope scattering but none by spins, and wave-like tunnelling between branches, on forces from r²SCAN", "program": "The DFT code, phono3py 4.13 and FourPhonon 1.3, with our own scripts for the force constants", "known_error": "In our tests near 300 K, some in PBEsol, crystals that were too anharmonic for this method or had imaginary modes came out at 0.3 to 4 times the measured value."}, "notes": ["The crystal is taken as perfectly ordered, and any mixing of its elements on one kind of site, as in a solid solution, would usually lower the conductivity, and greatly if their masses differ widely.", "The forces are those of the antiferromagnetic state that was calculated, at 0 K. Heat that the spins carry is left out, and so is their scattering of phonons. That scattering would lower the lattice's part, above all where the spins are disordered. In our test at 300 K, MnF₂, MnO and MnTe, and NiO and Fe₂O₃ with a U, came out at 0.7 to 1.4 times their measured conductivities, but Cr₂O₃ at 3.4 times.", "Wavevectors q are in the reciprocal axes of the conventional cell.", "The remaining notes are on the crystal's structure and ground state.", "r²SCAN can choose the wrong magnetic order, or give one to a crystal that really has none."], "caution": "Some of these results are doubtful; see the notes after them.", "structure": {"cell": {"a": 5.27, "b": 6.861, "c": 7.363, "alpha": 64.51, "beta": 70.33, "gamma": 73.81}, "sites": [["Ba", "2i", 0.2064, 0.2944, 0.2664], ["Cu", "2i", 0.4441, 0.7251, 0.3316], ["Ga", "1a", 0, 0, 0], ["F", "2i", 0.0422, 0.7208, 1.0042], ["F", "2i", 0.0947, 0.8893, 0.2606], ["F", "2i", 0.2556, 0.4681, 0.5407], ["F", "2i", 0.3271, 0.847, 0.5347], ["F", "2i", 0.3734, 1.0173, 0.8513], ["F", "2i", 0.4696, 0.4041, 0.8611]], "relaxed_in": "r²SCAN", "starting_structure": "a guess, made by putting other elements into another crystal's structure, and relaxing or resizing it with learned potentials"}, "values": {"conductivity_W_per_m_K": null}, "ground_state": {"method": "r²SCAN", "program": "dft", "energy_above_hull_meV_per_atom": 0, "magnetic_order": "antiferromagnetic", "kind_of_order_is_decided_in_this_method": false}, "notes_on_the_results": {"notes": ["The conductivity isn't settled, since at 600 K the calculated widths of its phonons are on average 8.6% of their frequencies, and we trust this perturbation theory only up to 8%. The fitted force constants give no imaginary phonon.", "The solution itself came to 1.12 W/(m K), as a mean over directions. That and the figures below may be far off, and count as no values. In our tests, crystals that were too anharmonic mostly came out at 0.4 to 0.9 times their measured conductivities, but CuI at 4 times. The force constants were fitted to the forces in 70 randomly displaced supercells, without the long-range forces of Born charges, for which the crystal's gap in r²SCAN is too narrow.", "By direction, the solution came to 1.14 W/(m K) along a, 1.05 along b and 1.05 along c, and its principal values are 0.92, 1.10 and 1.34. The lowest lies 35° from c.", "The heat capacity is 3.03 MJ/(m³ K). In displacements as large as classical thermal motion's, the cubic forces are 30% of the harmonic ones. The strongest bonds set that figure, which says little of a loosely held atom. Over all the modes, most of which carry little heat, the phonons' widths are on average 8.6% of their frequencies. Four-phonon collisions make 16% of the scattering of those that carry the heat.", "Half of the heat is carried by phonons below 45 cm⁻¹, and nine tenths below 225, in a spectrum that reaches 577. Half is carried by free paths of over 5.4 nm, in modes that hold 0.65% of the heat capacity. Half is carried by phonons that are faster than 2.2 km/s, and half by those that live longer than 2.3 ps. These medians follow whichever modes still carry the heat, so more scattering can raise them.", "By frequency, in steps of 50 cm⁻¹ from zero, the shares of the heat are 55, 24, 6, 3, 3, 3 and 1%, with 4% above 350. By branch, counted from the lowest at each wavevector, the first 6 carry 22, 24, 24, 2, 2 and 2%, and the other 45 together 24%.", "These are the 8 modes with the largest shares of the heat on this mesh of 441 wavevectors, each with its number of equivalent wavevectors, its frequency, speed and lifetime, and their joint share: branch 3 at q = (0, 1/7, 1/7), ×2, 40 cm⁻¹, 4.5 km/s, 8.1 ps, 3.9%; branch 3 at q = (0, 0, 1/7), ×2, 30 cm⁻¹, 3.9 km/s, 9.4 ps, 3.3%; branch 2 at q = (0, 1/7, 0), ×2, 20 cm⁻¹, 2.6 km/s, 15 ps, 2.6%; branch 3 at q = (1/9, 0, 0), ×2, 32 cm⁻¹, 4.0 km/s, 6.2 ps, 2.5%; branch 3 at q = (0, 1/7, 0), ×2, 37 cm⁻¹, 4.5 km/s, 4.5 ps, 2.2%; branch 2 at q = (1/9, 0, 0), ×2, 21 cm⁻¹, 2.7 km/s, 9.2 ps, 1.7%; branch 3 at q = (1/9, 1/7, 1/7), ×2, 42 cm⁻¹, 4.3 km/s, 3.5 ps, 1.6%; branch 2 at q = (0, 0, 1/7), ×2, 21 cm⁻¹, 2.8 km/s, 8.8 ps, 1.6%. The modes nearest Γ also stand for the longer waves that the mesh misses, so their shares, and those of the lowest frequencies, depend on the mesh. The four-phonon rates are sampled at random, so the lifetime and share of a mode that is scattered mostly that way can be far off.", "It would be 12% higher without four-phonon scattering, the same with one isotope of each element, and the same by relaxation times, which treat every collision as resisting the flow. Tunnelling between modes gives 45% of it, or 0.50 W/(m K), which is left out of the shares of the heat above. Our own correction for the longest sound waves, which phono3py's mesh samples poorly, gives 9% of the conductivity. In grains of 100 nm, whose walls scatter every phonon, it is 1.05 W/(m K), or 94% as much. That includes 0.50 W/(m K) of tunnelling, which was calculated again with the walls' scattering added to the modes' widths. Of the heat in those grains, tunnelling aside, half is carried below 50 cm⁻¹ and nine tenths below 244, and the lowest three branches carry 67%. With tunnelling, the conductivity within such a grain is 1.09 W/(m K) along a, 0.98 along b and 0.99 along c. Tunnelling isn't calculated again for the mean values without four-phonon scattering and with one isotope of each element, but is held at 0.50 W/(m K).", "By the fitted force constants, the lowest optical mode at Γ is 77 cm⁻¹, moving the atoms mostly along a, with 98% of its kinetic energy on Ba; and the lowest mode of the waves that double the cell, at q = (0, 0, 1/2), is 52 cm⁻¹, with 54% of its kinetic energy on Ba, 26% on F and 11% on Ga. A mode can be low because its atoms are heavy, so these shares needn't show which atom is held most loosely.", "At 600 K its phonons are strongly damped. Heat then also shifts their frequencies, which is left out, and can change the value by a third or more.", "A separate calculation of its harmonic spectrum, by frozen waves, found no imaginary mode at its own wavevectors.", "The remaining notes are on the crystal's structure and ground state.", "The magnetic order is undecided, since the lowest states are too close to rank with confidence.", "Without a U, the gap in r²SCAN of a compound with moments on an open d shell can be several times too narrow."]}, "run_times": {"this_property": ["Drawing of randomly displaced supercells: 4 s on 4 vCPUs (Intel Xeon).", "r²SCAN single point, 74 runs (spin-polarised): from 77 s (102 atoms, 12 k-points) to 22 min (170 atoms, 18 k-points) on 16 vCPUs, summing to 8.4 h.", "phono3py and FourPhonon, phonon Boltzmann transport with three-phonon scattering and randomly sampled four-phonon processes, after a fit of force constants to given forces (17 atoms, 441 three-phonon q-points): 17 min on 16 vCPUs (AMD EPYC).", "Together these used 139 vCPU-hours."]}}